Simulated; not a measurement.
{"material": "amorphous Sm₀.₇Sr₀.₃O₁.₃₅ on 4H-SiC", "family": "amorphous insulators on GaN and silicon carbide", "design": {"channel": "4H-SiC", "host": "Sm", "guest": "Sr", "share": 0.3, "nitrogen": 0}, "what": "one periodic stack of amorphous Sm₀.₇Sr₀.₃O₁.₃₅ and 4H-SiC(0001), with two interfaces", "formula": "Sm26Sr11C120H24O62Si120", "method": "Quenched from the melt with the learned potential PET-MAD, and partly relaxed in r²SCAN (our DFT code) with the channel's inner planes held. The barriers use this stack's line-up, HSE06 edges for the channel, and dielectric-dependent PBE0 edges for the vibrating glass. The channel is two mirrored halves, whose backs are capped with hydrogen and face each other across a gap.", "check_against_measurements": {"summary": "Barriers for holes were compared with 18 photoemission values from three groups, mostly of simple oxides on GaN. A change of insulator within one group's values was 0.63 eV off, against 1.03 eV for predicting no change, but among the metal oxides alone it was hardly better than predicting no change. Barriers for electrons failed the same check (1.6 eV off, no better than no change), and oxynitrides, the interface's own dipole and the other properties are unchecked.", "properties": {"barrier for holes": {"bar": "missed, with an error in a change of 0.63 eV, where 0.5 was allowed and predicting no change gives 1.03", "least_change_taken_as_resolved": "0.65 eV"}}, "failed": {"barrier for electrons": "an error in a change of 1.63 eV, against a bar of 0.50 and 1.60 for predicting no change"}}, "known_limit": "Against 12 measured cases on GaN and SiC, ten of this method's conduction edges were within about 0.8 eV, as often high as low. MgO's was about 3 eV too low, and that of an oxide of Al and Ti 1.5 eV too high. So a change in the barrier for electrons between insulators was no better than predicting none. Where our DFT code holds a lanthanide's 4f shell in the core, it uses pslibrary's PAW files with an added f projector. That projector was set by agreement with VASP, so a repeat in VASP isn't wholly independent.", "caveats": ["The learned potential treated Sm as Y. DFT has Sm with its 4f shell in the core, so the edges leave out any 4f levels.", "By our own rule, a cell is partly crystallised if its cations' strongest Bragg peak is over half a perfect crystal's. Glassy ones have 0.15 to 0.4 of it, and some lie between.", "The hybrid's gaps of these glasses can miss those of real films by about 2 eV either way. Silica's is 9.9 eV against a measured 8.9 (Afanas'ev and Stesmans, 2000), and MgO's barriers on GaN are 2.3 eV for holes and 0.1 for electrons, against a measured 1.2 and 2.8 (Supardan and colleagues, 2019)."], "quench_ps": 13.8, "partly_crystallised": false, "strongest_bragg_peak_of_the_cations": 0.274, "barriers_ev": {"electrons": -0.297, "holes": 2.151}, "r2scan_gap_at_one_k_point_ev": 0.99, "largest_force_left_ev_angstrom": 0.15, "structure_from_learned_potential": {"lattice_angstrom": [[9.228, 5.328, 0.0], [-9.228, 5.328, 0.0], [0.0, 0.0, 46.481]], "sites_fractional": [["Si", 0.0089, 0.5042, 0.5885], ["Si", 0.1697, 0.8329, 0.5904], ["Si", 0.9965, 0.0012, 0.5906], ["Si", 0.1597, 0.3305, 0.5907], ["Si", 0.3372, 0.6703, 0.5899], ["Si", 0.3288, 0.1684, 0.592], ["Si", 0.4946, 0.4993, 0.5899], ["Si", 0.6706, 0.8302, 0.5903], ["Si", 0.5021, 0.0086, 0.5888], ["Si", 0.6652, 0.338, 0.5903], ["Si", 0.8404, 0.6658, 0.5904], ["Si", 0.8308, 0.1732, 0.5893], ["C", 0.1719, 0.6703, 0.5754], ["C", 0.3324, 0.0033, 0.5768], ["C", 0.1641, 0.1666, 0.5769], ["C", 0.3292, 0.4995, 0.5767], ["C", 0.5047, 0.8376, 0.5771], ["C", 0.4967, 0.3335, 0.5771], ["C", 0.6686, 0.6637, 0.5769], ["C", 0.8312, 0.0024, 0.5769], ["C", 0.6665, 0.173, 0.5755], ["C", 0.8368, 0.4998, 0.5764], ["C", 0.002, 0.8356, 0.5771], ["C", 0.9992, 0.334, 0.5754], ["Si", 0.1678, 0.6674, 0.5352], ["Si", 0.3327, 0.0008, 0.5359], ["Si", 0.1664, 0.1666, 0.536], ["Si", 0.3321, 0.4996, 0.5358], ["Si", 0.5009, 0.8341, 0.5358], ["Si", 0.4991, 0.3329, 0.536], ["Si", 0.6671, 0.666, 0.5359], ["Si", 0.8328, 0.0004, 0.5358], ["Si", 0.6667, 0.1681, 0.5352], ["Si", 0.8337, 0.4997, 0.5356], ["Si", 0.0004, 0.8339, 0.536], ["Si", 1.0, 0.3333, 0.5352], ["C", 0.1667, 0.5, 0.522], ["C", 0.3333, 0.8333, 0.522], ["C", 0.1667, 1.0, 0.522], ["C", 0.3333, 0.3333, 0.522], ["C", 0.5, 0.6667, 0.522], ["C", 0.5, 0.1667, 0.522], ["C", 0.6667, 0.5, 0.522], ["C", 0.8333, 0.8333, 0.522], ["C", 0.6667, 1.0, 0.522], ["C", 0.8333, 0.3333, 0.522], ["C", 0.0, 0.6667, 0.522], ["C", 0.0, 0.1667, 0.522], ["Si", 0.1667, 0.5, 0.4812], ["Si", 0.3333, 0.8333, 0.4812], ["Si", 0.1667, 1.0, 0.4812], ["Si", 0.3333, 0.3333, 0.4812], ["Si", 0.5, 0.6667, 0.4812], ["Si", 0.5, 0.1667, 0.4812], ["Si", 0.6667, 0.5, 0.4812], ["Si", 0.8333, 0.8333, 0.4812], ["Si", 0.6667, 1.0, 0.4812], ["Si", 0.8333, 0.3333, 0.4812], ["Si", 0.0, 0.6667, 0.4812], ["Si", 0.0, 0.1667, 0.4812], ["C", 0.1667, 0.6667, 0.4677], ["C", 0.3333, 0.0, 0.4677], ["C", 0.1667, 0.1667, 0.4677], ["C", 0.3333, 0.5, 0.4677], ["C", 0.5, 0.8333, 0.4677], ["C", 0.5, 0.3333, 0.4677], ["C", 0.6667, 0.6667, 0.4677], ["C", 0.8333, 0.0, 0.4677], ["C", 0.6667, 0.1667, 0.4677], ["C", 0.8333, 0.5, 0.4677], ["C", 0.0, 0.8333, 0.4677], ["C", 0.0, 0.3333, 0.4677], ["Si", 0.1667, 0.6667, 0.4271], ["Si", 0.3333, 0.0, 0.4271], ["Si", 0.1667, 0.1667, 0.4271], ["Si", 0.3333, 0.5, 0.4271], ["Si", 0.5, 0.8333, 0.4271], ["Si", 0.5, 0.3333, 0.4271], ["Si", 0.6667, 0.6667, 0.4271], ["Si", 0.8333, 0.0, 0.4271], ["Si", 0.6667, 0.1667, 0.4271], ["Si", 0.8333, 0.5, 0.4271], ["Si", 0.0, 0.8333, 0.4271], ["Si", 0.0, 0.3333, 0.4271], ["C", 1.0, 0.5, 0.4136], ["C", 0.1667, 0.8333, 0.4136], ["C", 0.0, 0.0, 0.4136], ["C", 0.1667, 0.3333, 0.4136], ["C", 0.3333, 0.6667, 0.4136], ["C", 0.3333, 0.1667, 0.4136], ["C", 0.5, 0.5, 0.4136], ["C", 0.6667, 0.8333, 0.4136], ["C", 0.5, 1.0, 0.4136], ["C", 0.6667, 0.3333, 0.4136], ["C", 0.8333, 0.6667, 0.4136], ["C", 0.8333, 0.1667, 0.4136], ["Si", 1.0, 0.5, 0.3729], ["Si", 0.1667, 0.8333, 0.3729], ["Si", 0.0, 0.0, 0.3729], ["Si", 0.1667, 0.3333, 0.3729], ["Si", 0.3333, 0.6667, 0.3729], ["Si", 0.3333, 0.1667, 0.3729], ["Si", 0.5, 0.5, 0.3729], ["Si", 0.6667, 0.8333, 0.3729], ["Si", 0.5, 1.0, 0.3729], ["Si", 0.6667, 0.3333, 0.3729], ["Si", 0.8333, 0.6667, 0.3729], ["Si", 0.8333, 0.1667, 0.3729], ["C", 0.1667, 0.6667, 0.3593], ["C", 0.3333, 0.0, 0.3593], ["C", 0.1667, 0.1667, 0.3593], ["C", 0.3333, 0.5, 0.3593], ["C", 0.5, 0.8333, 0.3593], ["C", 0.5, 0.3333, 0.3593], ["C", 0.6667, 0.6667, 0.3593], ["C", 0.8333, 0.0, 0.3593], ["C", 0.6667, 0.1667, 0.3593], ["C", 0.8333, 0.5, 0.3593], ["C", 0.0, 0.8333, 0.3593], ["C", 0.0, 0.3333, 0.3593], ["H", 0.1667, 0.6667, 0.3363], ["H", 0.3333, 0.0, 0.3363], ["H", 0.1667, 0.1667, 0.3363], ["H", 0.3333, 0.5, 0.3363], ["H", 0.5, 0.8333, 0.3363], ["H", 0.5, 0.3333, 0.3363], ["H", 0.6667, 0.6667, 0.3363], ["H", 0.8333, 0.0, 0.3363], ["H", 0.6667, 0.1667, 0.3363], ["H", 0.8333, 0.5, 0.3363], ["H", 0.0, 0.8333, 0.3363], ["H", 0.0, 0.3333, 0.3363], ["Si", 0.0047, 0.5079, 0.9995], ["Si", 0.1678, 0.8406, 0.0004], ["Si", 0.0025, 0.0044, 0.9996], ["Si", 0.1638, 0.3361, 0.0003], ["Si", 0.3359, 0.6694, 0.0084], ["Si", 0.3367, 0.172, 0.9985], ["Si", 0.4997, 0.5003, 0.9994], ["Si", 0.6729, 0.8408, 0.9996], ["Si", 0.4988, 0.0056, 0.9985], ["Si", 0.6743, 0.3382, 0.999], ["Si", 0.8321, 0.6698, 0.9982], ["Si", 0.8348, 0.1699, 0.999], ["C", 0.1701, 0.6732, 0.014], ["C", 0.3343, 0.005, 0.0134], ["C", 0.1694, 0.1707, 0.0132], ["C", 0.3337, 0.5011, 0.0142], ["C", 0.5028, 0.8388, 0.0128], ["C", 0.5041, 0.3362, 0.0128], ["C", 0.6659, 0.6696, 0.0129], ["C", 0.8367, 0.0054, 0.0136], ["C", 0.6674, 0.1678, 0.0129], ["C", 0.8372, 0.5061, 0.013], ["C", 0.9993, 0.8356, 0.0132], ["C", 0.9988, 0.3377, 0.0135], ["Si", 0.1663, 0.6675, 0.0551], ["Si", 0.3337, 0.0018, 0.0539], ["Si", 0.167, 0.1668, 0.0537], ["Si", 0.3334, 0.4992, 0.0551], ["Si", 0.5014, 0.8353, 0.0547], ["Si", 0.5011, 0.3336, 0.0536], ["Si", 0.6672, 0.667, 0.0536], ["Si", 0.8344, 0.0011, 0.054], ["Si", 0.6668, 0.1671, 0.0536], ["Si", 0.8335, 0.5008, 0.0536], ["Si", 0.9995, 0.8338, 0.0538], ["Si", 0.9987, 0.3333, 0.0539], ["C", 0.1667, 0.5, 0.0676], ["C", 0.3333, 0.8333, 0.0676], ["C", 0.1667, 1.0, 0.0676], ["C", 0.3333, 0.3333, 0.0676], ["C", 0.5, 0.6667, 0.0676], ["C", 0.5, 0.1667, 0.0676], ["C", 0.6667, 0.5, 0.0676], ["C", 0.8333, 0.8333, 0.0676], ["C", 0.6667, 1.0, 0.0676], ["C", 0.8333, 0.3333, 0.0676], ["C", 0.0, 0.6667, 0.0676], ["C", 0.0, 0.1667, 0.0676], ["Si", 0.1667, 0.5, 0.1083], ["Si", 0.3333, 0.8333, 0.1083], ["Si", 0.1667, 1.0, 0.1083], ["Si", 0.3333, 0.3333, 0.1083], ["Si", 0.5, 0.6667, 0.1083], ["Si", 0.5, 0.1667, 0.1083], ["Si", 0.6667, 0.5, 0.1083], ["Si", 0.8333, 0.8333, 0.1083], ["Si", 0.6667, 1.0, 0.1083], ["Si", 0.8333, 0.3333, 0.1083], ["Si", 0.0, 0.6667, 0.1083], ["Si", 0.0, 0.1667, 0.1083], ["C", 0.1667, 0.6667, 0.1219], ["C", 0.3333, 0.0, 0.1219], ["C", 0.1667, 0.1667, 0.1219], ["C", 0.3333, 0.5, 0.1219], ["C", 0.5, 0.8333, 0.1219], ["C", 0.5, 0.3333, 0.1219], ["C", 0.6667, 0.6667, 0.1219], ["C", 0.8333, 0.0, 0.1219], ["C", 0.6667, 0.1667, 0.1219], ["C", 0.8333, 0.5, 0.1219], ["C", 0.0, 0.8333, 0.1219], ["C", 0.0, 0.3333, 0.1219], ["Si", 0.1667, 0.6667, 0.1625], ["Si", 0.3333, 0.0, 0.1625], ["Si", 0.1667, 0.1667, 0.1625], ["Si", 0.3333, 0.5, 0.1625], ["Si", 0.5, 0.8333, 0.1625], ["Si", 0.5, 0.3333, 0.1625], ["Si", 0.6667, 0.6667, 0.1625], ["Si", 0.8333, 0.0, 0.1625], ["Si", 0.6667, 0.1667, 0.1625], ["Si", 0.8333, 0.5, 0.1625], ["Si", 0.0, 0.8333, 0.1625], ["Si", 0.0, 0.3333, 0.1625], ["C", 1.0, 0.5, 0.1759], ["C", 0.1667, 0.8333, 0.1759], ["C", 0.0, 0.0, 0.1759], ["C", 0.1667, 0.3333, 0.1759], ["C", 0.3333, 0.6667, 0.1759], ["C", 0.3333, 0.1667, 0.1759], ["C", 0.5, 0.5, 0.1759], ["C", 0.6667, 0.8333, 0.1759], ["C", 0.5, 1.0, 0.1759], ["C", 0.6667, 0.3333, 0.1759], ["C", 0.8333, 0.6667, 0.1759], ["C", 0.8333, 0.1667, 0.1759], ["Si", 1.0, 0.5, 0.2167], ["Si", 0.1667, 0.8333, 0.2167], ["Si", 0.0, 0.0, 0.2167], ["Si", 0.1667, 0.3333, 0.2167], ["Si", 0.3333, 0.6667, 0.2167], ["Si", 0.3333, 0.1667, 0.2167], ["Si", 0.5, 0.5, 0.2167], ["Si", 0.6667, 0.8333, 0.2167], ["Si", 0.5, 1.0, 0.2167], ["Si", 0.6667, 0.3333, 0.2167], ["Si", 0.8333, 0.6667, 0.2167], ["Si", 0.8333, 0.1667, 0.2167], ["C", 0.1667, 0.6667, 0.2302], ["C", 0.3333, 0.0, 0.2302], ["C", 0.1667, 0.1667, 0.2302], ["C", 0.3333, 0.5, 0.2302], ["C", 0.5, 0.8333, 0.2302], ["C", 0.5, 0.3333, 0.2302], ["C", 0.6667, 0.6667, 0.2302], ["C", 0.8333, 0.0, 0.2302], ["C", 0.6667, 0.1667, 0.2302], ["C", 0.8333, 0.5, 0.2302], ["C", 0.0, 0.8333, 0.2302], ["C", 0.0, 0.3333, 0.2302], ["H", 0.1667, 0.6667, 0.2533], ["H", 0.3333, 0.0, 0.2533], ["H", 0.1667, 0.1667, 0.2533], ["H", 0.3333, 0.5, 0.2533], ["H", 0.5, 0.8333, 0.2533], ["H", 0.5, 0.3333, 0.2533], ["H", 0.6667, 0.6667, 0.2533], ["H", 0.8333, 0.0, 0.2533], ["H", 0.6667, 0.1667, 0.2533], ["H", 0.8333, 0.5, 0.2533], ["H", 0.0, 0.8333, 0.2533], ["H", 0.0, 0.3333, 0.2533], ["Sm", 0.4276, 0.9963, 0.8062], ["O", 0.1652, 0.8382, 0.9655], ["Sm", 0.8915, 0.0482, 0.9293], ["O", 0.3448, 0.1794, 0.9632], ["O", 0.0332, 0.5129, 0.6237], ["O", 0.9452, 0.0569, 0.8169], ["Sm", 0.4043, 0.686, 0.7686], ["O", 0.3072, 0.0191, 0.7688], ["O", 0.2955, 0.0825, 0.8254], ["O", 0.7544, 0.6686, 0.697], ["O", 0.5096, 0.8657, 0.7386], ["O", 0.7041, 0.9429, 0.6818], ["O", 0.7754, 0.0674, 0.8719], ["O", 0.8409, 0.1723, 0.9635], ["O", 0.6942, 0.3379, 0.9643], ["Sm", 0.6772, 0.617, 0.6514], ["Sr", 0.4942, 0.1805, 0.6611], ["O", 0.6869, 0.1243, 0.8127], ["O", 0.85, 0.5534, 0.7535], ["O", 0.3197, 0.1711, 0.6276], ["Sm", 0.7118, 0.9437, 0.8288], ["O", 0.1214, 0.7689, 0.902], ["O", 0.1401, 0.9404, 0.7078], ["O", 0.0051, 0.0065, 0.9644], ["O", 0.1101, 0.1898, 0.6853], ["Sr", 0.0576, 0.2379, 0.8621], ["O", 0.1626, 0.7035, 0.7381], ["Sm", 0.5363, 0.2121, 0.9315], ["O", 0.7348, 0.2999, 0.9039], ["O", 0.8507, 0.2548, 0.6843], ["Sm", 0.9604, 0.7138, 0.7178], ["O", 0.286, 0.5476, 0.684], ["Sr", 0.942, 0.6269, 0.8576], ["O", 0.458, 0.9112, 0.8492], ["O", 0.8244, 0.6761, 0.9632], ["O", 0.0347, 0.2737, 0.913], ["Sm", 0.1005, 0.9777, 0.7952], ["Sr", 0.5365, 0.6848, 0.7078], ["Sr", 0.0662, 0.4335, 0.716], ["O", 0.951, 0.8774, 0.755], ["O", 0.8081, 0.8266, 0.9134], ["Sr", 0.3688, 0.3266, 0.7946], ["O", 0.9816, 0.0013, 0.6258], ["O", 0.99, 0.5749, 0.6834], ["O", 0.6733, 0.8133, 0.626], ["O", 0.2911, 0.7587, 0.7983], ["O", 0.483, 0.4938, 0.9649], ["O", 0.3273, 0.4087, 0.8407], ["Sm", 0.5205, 0.4822, 0.8663], ["O", 0.4822, 0.4986, 0.6251], ["O", 0.8275, 0.193, 0.6245], ["Sm", 0.7448, 0.2671, 0.8559], ["O", 0.1646, 0.3456, 0.9662], ["Sr", 0.7512, 0.6855, 0.7812], ["Sm", 0.9174, 0.1165, 0.6568], ["O", 0.9035, 0.1633, 0.7413], ["Sm", 0.615, 0.6756, 0.9373], ["Sm", 0.1941, 0.6721, 0.6575], ["O", 0.441, 0.0034, 0.9072], ["Sm", 0.2452, 0.2698, 0.9328], ["Sr", 0.1362, 0.9682, 0.656], ["Sm", 0.9116, 0.3629, 0.9349], ["Sm", 0.3135, 0.8184, 0.9348], ["Sm", 0.8564, 0.4007, 0.651], ["O", 0.9696, 0.4126, 0.8491], ["Sm", 0.0631, 0.0778, 0.7293], ["O", 0.4468, 0.7285, 0.9216], ["O", 0.1756, 0.822, 0.6252], ["Sm", 0.0621, 0.63, 0.7796], ["O", 0.9882, 0.7473, 0.8113], ["O", 0.507, 0.4156, 0.6793], ["O", 0.5701, 0.7133, 0.8642], ["O", 0.1105, 0.0585, 0.9094], ["O", 0.1401, 0.3173, 0.6257], ["O", 0.4853, 0.0005, 0.9638], ["Sm", 0.3022, 0.3786, 0.6589], ["O", 0.6645, 0.3482, 0.6261], ["Sr", 0.2661, 0.0064, 0.8755], ["Sm", 0.5313, 0.8769, 0.6482], ["O", 0.4983, 0.5399, 0.7552], ["Sm", 0.5632, 0.8956, 0.8877], ["Sr", 0.6106, 0.4117, 0.7248], ["Sm", 0.3344, 0.9336, 0.7259], ["O", 0.8518, 0.6554, 0.6256], ["O", 0.5706, 0.7607, 0.8009], ["O", 0.6852, 0.4447, 0.8483], ["Sr", 0.3366, 0.6462, 0.8392], ["O", 0.1205, 0.459, 0.7769], ["O", 0.513, 0.0293, 0.6238], ["Sm", 0.0037, 0.8315, 0.933], ["O", 0.5443, 0.1561, 0.7149], ["O", 0.3659, 0.8787, 0.6779], ["O", 0.6798, 0.8562, 0.965], ["Sm", 0.6999, 0.0812, 0.7163], ["O", 0.0264, 0.5318, 0.9652], ["Sm", 0.9716, 0.2306, 0.7846], ["O", 0.1456, 0.1863, 0.7711], ["O", 0.3517, 0.683, 0.6253], ["O", 0.4456, 0.3443, 0.9056]]}, "structure_after_r2scan": {"lattice_angstrom": [[9.228, 5.328, 0.0], [-9.228, 5.328, 0.0], [0.0, 0.0, 46.481]], "sites_fractional": [["Si", 0.0002, 0.4981, 0.5881], ["Si", 0.1699, 0.8274, 0.5901], ["Si", 0.0013, 0.0009, 0.5891], ["Si", 0.1617, 0.3322, 0.5893], ["Si", 0.3313, 0.6616, 0.5882], ["Si", 0.327, 0.1625, 0.5917], ["Si", 0.4935, 0.4982, 0.5903], ["Si", 0.673, 0.8336, 0.5893], ["Si", 0.5029, 0.0027, 0.5896], ["Si", 0.6633, 0.3348, 0.5901], ["Si", 0.8396, 0.6697, 0.5908], ["Si", 0.834, 0.1659, 0.5882], ["C", 0.1666, 0.6633, 0.575], ["C", 0.3339, 0.9995, 0.5771], ["C", 0.1665, 0.1671, 0.5761], ["C", 0.3309, 0.4971, 0.5753], ["C", 0.5019, 0.8331, 0.5769], ["C", 0.4956, 0.3311, 0.5775], ["C", 0.6671, 0.6637, 0.5772], ["C", 0.8344, 0.9999, 0.5753], ["C", 0.6673, 0.1695, 0.5763], ["C", 0.8322, 0.4998, 0.5766], ["C", 0.0039, 0.834, 0.5766], ["C", 0.9977, 0.3318, 0.5748], ["Si", 0.1665, 0.666, 0.535], ["Si", 0.3331, 0.0001, 0.5361], ["Si", 0.167, 0.1667, 0.5357], ["Si", 0.3329, 0.4991, 0.5352], ["Si", 0.5004, 0.8333, 0.5358], ["Si", 0.4987, 0.3326, 0.5361], ["Si", 0.6667, 0.6658, 0.536], ["Si", 0.8336, 1.0, 0.5351], ["Si", 0.6667, 0.1677, 0.5355], ["Si", 0.8327, 0.4999, 0.5357], ["Si", 0.0008, 0.8333, 0.5358], ["Si", 0.9997, 0.333, 0.5349], ["C", 0.1667, 0.5, 0.522], ["C", 0.3333, 0.8333, 0.522], ["C", 0.1667, 1.0, 0.522], ["C", 0.3333, 0.3333, 0.522], ["C", 0.5, 0.6667, 0.522], ["C", 0.5, 0.1667, 0.522], ["C", 0.6667, 0.5, 0.522], ["C", 0.8333, 0.8333, 0.522], ["C", 0.6667, 1.0, 0.522], ["C", 0.8333, 0.3333, 0.522], ["C", 0.0, 0.6667, 0.522], ["C", 0.0, 0.1667, 0.522], ["Si", 0.1667, 0.5, 0.4812], ["Si", 0.3333, 0.8333, 0.4812], ["Si", 0.1667, 1.0, 0.4812], ["Si", 0.3333, 0.3333, 0.4812], ["Si", 0.5, 0.6667, 0.4812], ["Si", 0.5, 0.1667, 0.4812], ["Si", 0.6667, 0.5, 0.4812], ["Si", 0.8333, 0.8333, 0.4812], ["Si", 0.6667, 1.0, 0.4812], ["Si", 0.8333, 0.3333, 0.4812], ["Si", 0.0, 0.6667, 0.4812], ["Si", 0.0, 0.1667, 0.4812], ["C", 0.1667, 0.6667, 0.4677], ["C", 0.3333, 0.0, 0.4677], ["C", 0.1667, 0.1667, 0.4677], ["C", 0.3333, 0.5, 0.4677], ["C", 0.5, 0.8333, 0.4677], ["C", 0.5, 0.3333, 0.4677], ["C", 0.6667, 0.6667, 0.4677], ["C", 0.8333, 0.0, 0.4677], ["C", 0.6667, 0.1667, 0.4677], ["C", 0.8333, 0.5, 0.4677], ["C", 0.0, 0.8333, 0.4677], ["C", 0.0, 0.3333, 0.4677], ["Si", 0.1667, 0.6667, 0.4271], ["Si", 0.3333, 0.0, 0.4271], ["Si", 0.1667, 0.1667, 0.4271], ["Si", 0.3333, 0.5, 0.4271], ["Si", 0.5, 0.8333, 0.4271], ["Si", 0.5, 0.3333, 0.4271], ["Si", 0.6667, 0.6667, 0.4271], ["Si", 0.8333, 0.0, 0.4271], ["Si", 0.6667, 0.1667, 0.4271], ["Si", 0.8333, 0.5, 0.4271], ["Si", 0.0, 0.8333, 0.4271], ["Si", 0.0, 0.3333, 0.4271], ["C", 1.0, 0.5, 0.4136], ["C", 0.1667, 0.8333, 0.4136], ["C", 0.0, 0.0, 0.4136], ["C", 0.1667, 0.3333, 0.4136], ["C", 0.3333, 0.6667, 0.4136], ["C", 0.3333, 0.1667, 0.4136], ["C", 0.5, 0.5, 0.4136], ["C", 0.6667, 0.8333, 0.4136], ["C", 0.5, 1.0, 0.4136], ["C", 0.6667, 0.3333, 0.4136], ["C", 0.8333, 0.6667, 0.4136], ["C", 0.8333, 0.1667, 0.4136], ["Si", 1.0, 0.5, 0.3729], ["Si", 0.1667, 0.8333, 0.3729], ["Si", 0.0, 0.0, 0.3729], ["Si", 0.1667, 0.3333, 0.3729], ["Si", 0.3333, 0.6667, 0.3729], ["Si", 0.3333, 0.1667, 0.3729], ["Si", 0.5, 0.5, 0.3729], ["Si", 0.6667, 0.8333, 0.3729], ["Si", 0.5, 1.0, 0.3729], ["Si", 0.6667, 0.3333, 0.3729], ["Si", 0.8333, 0.6667, 0.3729], ["Si", 0.8333, 0.1667, 0.3729], ["C", 0.1667, 0.6667, 0.3593], ["C", 0.3333, 0.0, 0.3593], ["C", 0.1667, 0.1667, 0.3593], ["C", 0.3333, 0.5, 0.3593], ["C", 0.5, 0.8333, 0.3593], ["C", 0.5, 0.3333, 0.3593], ["C", 0.6667, 0.6667, 0.3593], ["C", 0.8333, 0.0, 0.3593], ["C", 0.6667, 0.1667, 0.3593], ["C", 0.8333, 0.5, 0.3593], ["C", 0.0, 0.8333, 0.3593], ["C", 0.0, 0.3333, 0.3593], ["H", 0.1667, 0.6667, 0.3363], ["H", 0.3333, 0.0, 0.3363], ["H", 0.1667, 0.1667, 0.3363], ["H", 0.3333, 0.5, 0.3363], ["H", 0.5, 0.8333, 0.3363], ["H", 0.5, 0.3333, 0.3363], ["H", 0.6667, 0.6667, 0.3363], ["H", 0.8333, 0.0, 0.3363], ["H", 0.6667, 0.1667, 0.3363], ["H", 0.8333, 0.5, 0.3363], ["H", 0.0, 0.8333, 0.3363], ["H", 0.0, 0.3333, 0.3363], ["Si", 0.0053, 0.5078, 0.9996], ["Si", 0.167, 0.8401, 0.0009], ["Si", 0.0023, 0.0034, 0.9985], ["Si", 0.1613, 0.3357, 0.9995], ["Si", 0.3348, 0.6666, 0.0092], ["Si", 0.3378, 0.1682, 0.9993], ["Si", 0.4954, 0.4944, 0.001], ["Si", 0.6686, 0.8328, 0.9982], ["Si", 0.4973, 0.0007, 0.9992], ["Si", 0.673, 0.3358, 0.9991], ["Si", 0.8299, 0.6657, 0.9984], ["Si", 0.831, 0.1673, 0.9994], ["C", 0.1697, 0.6723, 0.0143], ["C", 0.3339, 0.002, 0.0141], ["C", 0.1689, 0.17, 0.0123], ["C", 0.3302, 0.4979, 0.0147], ["C", 0.5028, 0.8352, 0.0129], ["C", 0.5038, 0.3329, 0.0136], ["C", 0.6639, 0.6655, 0.0129], ["C", 0.8341, 0.001, 0.0123], ["C", 0.6652, 0.1655, 0.0131], ["C", 0.8367, 0.5039, 0.0129], ["C", 0.9974, 0.8344, 0.0128], ["C", 0.9968, 0.3357, 0.0133], ["Si", 0.1664, 0.6674, 0.0554], ["Si", 0.3336, 0.0012, 0.0542], ["Si", 0.1667, 0.1667, 0.0534], ["Si", 0.3325, 0.4986, 0.0554], ["Si", 0.5014, 0.8343, 0.0548], ["Si", 0.5013, 0.3328, 0.0539], ["Si", 0.6669, 0.6665, 0.0536], ["Si", 0.8338, 0.9999, 0.0534], ["Si", 0.6662, 0.1668, 0.0537], ["Si", 0.8334, 0.5002, 0.0536], ["Si", 0.9991, 0.8339, 0.0536], ["Si", 0.9983, 0.333, 0.0538], ["C", 0.1667, 0.5, 0.0676], ["C", 0.3333, 0.8333, 0.0676], ["C", 0.1667, 1.0, 0.0676], ["C", 0.3333, 0.3333, 0.0676], ["C", 0.5, 0.6667, 0.0676], ["C", 0.5, 0.1667, 0.0676], ["C", 0.6667, 0.5, 0.0676], ["C", 0.8333, 0.8333, 0.0676], ["C", 0.6667, 1.0, 0.0676], ["C", 0.8333, 0.3333, 0.0676], ["C", 0.0, 0.6667, 0.0676], ["C", 0.0, 0.1667, 0.0676], ["Si", 0.1667, 0.5, 0.1083], ["Si", 0.3333, 0.8333, 0.1083], ["Si", 0.1667, 1.0, 0.1083], ["Si", 0.3333, 0.3333, 0.1083], ["Si", 0.5, 0.6667, 0.1083], ["Si", 0.5, 0.1667, 0.1083], ["Si", 0.6667, 0.5, 0.1083], ["Si", 0.8333, 0.8333, 0.1083], ["Si", 0.6667, 1.0, 0.1083], ["Si", 0.8333, 0.3333, 0.1083], ["Si", 0.0, 0.6667, 0.1083], ["Si", 0.0, 0.1667, 0.1083], ["C", 0.1667, 0.6667, 0.1219], ["C", 0.3333, 0.0, 0.1219], ["C", 0.1667, 0.1667, 0.1219], ["C", 0.3333, 0.5, 0.1219], ["C", 0.5, 0.8333, 0.1219], ["C", 0.5, 0.3333, 0.1219], ["C", 0.6667, 0.6667, 0.1219], ["C", 0.8333, 0.0, 0.1219], ["C", 0.6667, 0.1667, 0.1219], ["C", 0.8333, 0.5, 0.1219], ["C", 0.0, 0.8333, 0.1219], ["C", 0.0, 0.3333, 0.1219], ["Si", 0.1667, 0.6667, 0.1625], ["Si", 0.3333, 0.0, 0.1625], ["Si", 0.1667, 0.1667, 0.1625], ["Si", 0.3333, 0.5, 0.1625], ["Si", 0.5, 0.8333, 0.1625], ["Si", 0.5, 0.3333, 0.1625], ["Si", 0.6667, 0.6667, 0.1625], ["Si", 0.8333, 0.0, 0.1625], ["Si", 0.6667, 0.1667, 0.1625], ["Si", 0.8333, 0.5, 0.1625], ["Si", 0.0, 0.8333, 0.1625], ["Si", 0.0, 0.3333, 0.1625], ["C", 1.0, 0.5, 0.1759], ["C", 0.1667, 0.8333, 0.1759], ["C", 0.0, 0.0, 0.1759], ["C", 0.1667, 0.3333, 0.1759], ["C", 0.3333, 0.6667, 0.1759], ["C", 0.3333, 0.1667, 0.1759], ["C", 0.5, 0.5, 0.1759], ["C", 0.6667, 0.8333, 0.1759], ["C", 0.5, 1.0, 0.1759], ["C", 0.6667, 0.3333, 0.1759], ["C", 0.8333, 0.6667, 0.1759], ["C", 0.8333, 0.1667, 0.1759], ["Si", 1.0, 0.5, 0.2167], ["Si", 0.1667, 0.8333, 0.2167], ["Si", 0.0, 0.0, 0.2167], ["Si", 0.1667, 0.3333, 0.2167], ["Si", 0.3333, 0.6667, 0.2167], ["Si", 0.3333, 0.1667, 0.2167], ["Si", 0.5, 0.5, 0.2167], ["Si", 0.6667, 0.8333, 0.2167], ["Si", 0.5, 1.0, 0.2167], ["Si", 0.6667, 0.3333, 0.2167], ["Si", 0.8333, 0.6667, 0.2167], ["Si", 0.8333, 0.1667, 0.2167], ["C", 0.1667, 0.6667, 0.2302], ["C", 0.3333, 0.0, 0.2302], ["C", 0.1667, 0.1667, 0.2302], ["C", 0.3333, 0.5, 0.2302], ["C", 0.5, 0.8333, 0.2302], ["C", 0.5, 0.3333, 0.2302], ["C", 0.6667, 0.6667, 0.2302], ["C", 0.8333, 0.0, 0.2302], ["C", 0.6667, 0.1667, 0.2302], ["C", 0.8333, 0.5, 0.2302], ["C", 0.0, 0.8333, 0.2302], ["C", 0.0, 0.3333, 0.2302], ["H", 0.1667, 0.6667, 0.2533], ["H", 0.3333, 0.0, 0.2533], ["H", 0.1667, 0.1667, 0.2533], ["H", 0.3333, 0.5, 0.2533], ["H", 0.5, 0.8333, 0.2533], ["H", 0.5, 0.3333, 0.2533], ["H", 0.6667, 0.6667, 0.2533], ["H", 0.8333, 0.0, 0.2533], ["H", 0.6667, 0.1667, 0.2533], ["H", 0.8333, 0.5, 0.2533], ["H", 0.0, 0.8333, 0.2533], ["H", 0.0, 0.3333, 0.2533], ["Sm", 0.4112, 0.9291, 0.8042], ["O", 0.1665, 0.8407, 0.9661], ["Sm", 0.8495, 0.016, 0.9311], ["O", 0.3466, 0.1648, 0.9642], ["O", 0.0015, 0.4944, 0.6234], ["O", 0.9281, 0.985, 0.8214], ["Sm", 0.3466, 0.596, 0.7689], ["O", 0.2845, 0.9695, 0.7691], ["O", 0.2851, 0.0207, 0.8265], ["O", 0.719, 0.5905, 0.7005], ["O", 0.4691, 0.7938, 0.7409], ["O", 0.6626, 0.8592, 0.6858], ["O", 0.7642, 0.0236, 0.8735], ["O", 0.8293, 0.1672, 0.9638], ["O", 0.6912, 0.3354, 0.9642], ["Sm", 0.6631, 0.5368, 0.6531], ["Sr", 0.4568, 0.1191, 0.6627], ["O", 0.6778, 0.0567, 0.8113], ["O", 0.8052, 0.4686, 0.7588], ["O", 0.3124, 0.154, 0.6274], ["Sm", 0.687, 0.8641, 0.8307], ["O", 0.1024, 0.7069, 0.9039], ["O", 0.0955, 0.8654, 0.7079], ["O", 0.0085, 0.0087, 0.9626], ["O", 0.0732, 0.1221, 0.6854], ["Sr", 0.0493, 0.1413, 0.8655], ["O", 0.1257, 0.6264, 0.7434], ["Sm", 0.5341, 0.1859, 0.9322], ["O", 0.7469, 0.294, 0.901], ["O", 0.8091, 0.1759, 0.6858], ["Sm", 0.9253, 0.6389, 0.7226], ["O", 0.2628, 0.4992, 0.6857], ["Sr", 0.9009, 0.5571, 0.861], ["O", 0.4401, 0.8492, 0.85], ["O", 0.8192, 0.6653, 0.9633], ["O", 0.0238, 0.2361, 0.912], ["Sm", 0.0715, 0.9028, 0.7977], ["Sr", 0.51, 0.6175, 0.7093], ["Sr", 0.0366, 0.3655, 0.7176], ["O", 0.9109, 0.8017, 0.7582], ["O", 0.8008, 0.8035, 0.9114], ["Sr", 0.3413, 0.2512, 0.7953], ["O", 0.999, 0.0042, 0.624], ["O", 0.9603, 0.5057, 0.6857], ["O", 0.6896, 0.8414, 0.6247], ["O", 0.2483, 0.6898, 0.8018], ["O", 0.4639, 0.4724, 0.9672], ["O", 0.2894, 0.3371, 0.842], ["Sm", 0.4965, 0.4227, 0.8652], ["O", 0.4787, 0.4953, 0.6259], ["O", 0.8344, 0.1653, 0.6236], ["Sm", 0.7311, 0.2104, 0.8521], ["O", 0.1531, 0.3465, 0.9651], ["Sr", 0.7082, 0.6023, 0.7847], ["Sm", 0.8613, 0.0287, 0.6569], ["O", 0.8753, 0.1059, 0.7448], ["Sm", 0.6043, 0.6189, 0.9345], ["Sm", 0.1668, 0.6217, 0.658], ["O", 0.4309, 0.9577, 0.9085], ["Sm", 0.2361, 0.2466, 0.9342], ["Sr", 0.0959, 0.9098, 0.656], ["Sm", 0.9299, 0.3613, 0.9341], ["Sm", 0.2983, 0.7702, 0.9392], ["Sm", 0.8331, 0.3336, 0.6516], ["O", 0.9433, 0.3709, 0.8339], ["Sm", 0.0277, 0.0108, 0.7313], ["O", 0.424, 0.6691, 0.9224], ["O", 0.1793, 0.8082, 0.6245], ["Sm", 0.0085, 0.5329, 0.7877], ["O", 0.9411, 0.6734, 0.8164], ["O", 0.4751, 0.343, 0.6805], ["O", 0.5596, 0.6578, 0.8649], ["O", 0.1358, 0.034, 0.9042], ["O", 0.1488, 0.335, 0.6238], ["O", 0.4849, 0.9866, 0.9645], ["Sm", 0.269, 0.3159, 0.6589], ["O", 0.6579, 0.3415, 0.6268], ["Sr", 0.2564, 0.9283, 0.8739], ["Sm", 0.5025, 0.8273, 0.6485], ["O", 0.4644, 0.4603, 0.7574], ["Sm", 0.5485, 0.8439, 0.8898], ["Sr", 0.5726, 0.3394, 0.7271], ["Sm", 0.2977, 0.8646, 0.7268], ["O", 0.8514, 0.6743, 0.6261], ["O", 0.5228, 0.6806, 0.8033], ["O", 0.6517, 0.3763, 0.8431], ["Sr", 0.31, 0.5825, 0.8406], ["O", 0.1104, 0.3924, 0.7761], ["O", 0.5192, 0.0119, 0.6249], ["Sm", 0.0043, 0.8173, 0.9315], ["O", 0.5098, 0.0923, 0.717], ["O", 0.3346, 0.8429, 0.6776], ["O", 0.6686, 0.8328, 0.963], ["Sm", 0.6645, 0.0114, 0.7203], ["O", 0.0365, 0.5395, 0.9652], ["Sm", 0.9436, 0.1688, 0.7898], ["O", 0.1139, 0.1154, 0.774], ["O", 0.3306, 0.653, 0.6235], ["O", 0.4636, 0.3529, 0.911]]}, "definitions": "The barrier for holes is the channel's valence edge less the insulator's, and that for electrons is the insulator's conduction edge less the channel's. By our own rule, the glass's valence edge passes over one filled level for every 20 anions, which in oxides usually puts it 0.2 to 0.7 eV under the highest, and with nitrogen can put it further. Its conduction edge passes over up to as many empty levels that are spread over fewer than ten atoms.", "run_times": ["r²SCAN and HSE06 on the channel's crystal in our DFT code (8 atoms): 8 s on 16 vCPUs (Intel Xeon).", "melt, quench and vibrations of the glass with PET-MAD, 6 runs (94 atoms): 1,532 to 1,611 s each on 4 vCPUs (AMD EPYC).", "r²SCAN relaxation of the glass in our DFT code, 6 runs (94 atoms): 260 to 759 s each on 16 vCPUs (Intel Xeon).", "levels of the glass in our DFT code, once with HSE06 and twice with dielectric-dependent PBE0, 6 runs (94 atoms): 400 to 772 s each on 16 vCPUs (Intel Xeon).", "melt and quench of the insulator on the channel with PET-MAD, 10 runs (267 atoms): 1,070 to 1,434 s each on 16 vCPUs (AMD EPYC).", "r²SCAN relaxation of the stack in our DFT code, 10 runs (363 atoms): 288 to 901 s each on 16 vCPUs (Intel Xeon)."]}